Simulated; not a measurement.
{"formula": "La5Y3P8", "space_group": "R-3m", "property": "band gap", "method": {"name": "HSE06, without phonons or spin–orbit coupling", "program": "dft", "known_error": "In our tests HSE06 closed several narrow gaps, of up to 0.3 eV, and an optical one of 0.75 eV. A zero can also be false where the real crystal has a lower symmetry."}, "caution": "The crystal's structure or ground state is in some doubt; see the notes after the results.", "structure": {"cell": {"a": 8.359, "c": 20.46}, "sites": [["La", "3a", 0, 0, 0], ["La", "3b", 0, 0, 0.5], ["La", "9d", 0.5, 0, 0.5], ["Y", "9e", 0.5, 0, 0], ["P", "6c", 0, 0, 0.2544], ["P", "18h", 0.1635, 0.8365, 0.5865]], "relaxed_in": "r²SCAN+rVV10", "starting_structure": "a calculated one from the Alexandria database"}, "values": {"band_gap_eV": 0.0}, "ground_state": {"method": "r²SCAN+rVV10", "program": "dft", "energy_above_hull_meV_per_atom": 21, "band_gap_eV": 0.0, "magnetic_order": "none"}, "notes_on_the_results": {"notes": ["The bands touch, cross or nearly do, so any gap is under 0.05 eV.", "The band edges aren't followed once the gap has closed, so how far the bands overlap or have crossed is unknown.", "The remaining notes are on the crystal's structure and ground state.", "The ground state's bands, in r²SCAN+rVV10, touch or overlap only slightly, and that functional can close a real gap."]}, "run_times": {"this_property": ["HSE06 single point with band energies (16 atoms, 50 k-points, bands at 4 k-points): 47 s on 16 vCPUs (AMD EPYC)."]}}